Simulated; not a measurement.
{"material": "amorphous SiO₂/largely crystalline HfO₂ with an oxide layer of 50% Ca and 50% Y", "family": "dipole layers between amorphous silica and largely crystalline hafnia", "design": {"dopant": "Ca", "codopant": "Y", "share": 50}, "added_cations_1e14_per_cm2": {"Ca": 3.63, "Y": 3.63}, "method": "Learned potentials made this structure. NEP89 quenched the two films, and PET-MAD relaxed them, and then, with every mass set to 25 u, melted the middle of the stack at 5000 K, held it at 3200 K for 4.5 ps, cooled it to 1400 K in 9 ps and then to 100 K, and relaxed it. r²SCAN at 500 eV (PAW, Γ point, dipole correction) then relaxed it for up to 12 steps, towards 0.12 eV/Å. Atoms tagged 0 stayed where the potentials put them, and those tagged 2 moved as one body. The undoped stacks' and crystalline oxides' values were calculated beforehand in the DFT code, with the same PAW files. A threshold shift is the vacuum step of a blank, which is the same stack with a layer of HfO₂, less this stack's.", "check_against_measurements": "This method missed its check: for six elements, differences between mean shifts were 0.32 V off, where 0.25 was allowed and predicting no change gives 0.44. That supports a large change's direction, and not its size. The other quantities are unchecked. No measured shift was compared for Ca. Measured with Y alone, in other stacks: −0.14 V for 0.1 nm of its oxide, and −0.22 V for 0.7 nm (Zheng et al., IEEE Transactions on Electron Devices, 2022).", "limits": "There is no silicon channel, gate metal or fixed charge, and the layer was put at the interface by hand. The potentials have no explicit long-range electrostatics. PET-MAD's energies favour large dipoles more than r²SCAN's do, so it probably exaggerates differences between layers. The slab's free faces can set its gap. The melt's height is fixed by an assumed volume for each oxide, which the added thickness mostly repeats.", "note": "This is one small glass. Its step scatters from glass to glass by 0.6 to 1.2 V, depending on the layer, so only the mean of many is a prediction. A state's shares are as the DFT code divides it among the atoms, and another division would give other shares.", "zero_of_the_shifts": "The blank only adds HfO₂ to HfO₂, which should shift nothing, yet its vacuum step lies 0.26 ± 0.05 V from that of the stack with no layer, for an unknown cause. So the zero of these shifts is unsure by about that much, and those from the blank were mostly more negative than the measured ones.", "threshold_shift_of_all_cells_V": {"mean": -0.735, "standard_error": 0.08, "cells": 128, "mean_from_the_stack_with_no_layer": -0.47}, "r2SCAN": {"vacuum_step_hafnia_less_silica_eV": -0.64, "slab_gap_eV": 4.416, "highest_filled_state_shares": {"Si": 0.0, "O": 0.94, "Hf": 0.01, "Y": 0.03, "Ca": 0.01}, "lowest_empty_state_shares": {"Si": 0.01, "O": 0.42, "Hf": 0.56, "Y": 0.01, "Ca": 0.01}, "threshold_shift_V": -0.888, "largest_force_left_eV_per_angstrom": 0.252, "dopants": {"Ca": {"effective_coordination_number": 4.79, "oxygen_bond_angstrom": 2.364, "share_of_its_oxygens_on_Si": 0.68, "share_of_its_oxygens_on_Hf": 0.42}, "Y": {"effective_coordination_number": 5.85, "oxygen_bond_angstrom": 2.275, "share_of_its_oxygens_on_Si": 0.48, "share_of_its_oxygens_on_Hf": 0.57}}, "Si_O_Si_bridges": 40, "oxygens_on_one_Si": 16, "O_O_bonds": 0}, "structure_from_the_learned_potentials": {"cell_angstrom": [10.5, 10.5, 29.0], "elements": "Si O O O O O O O O O Si O Si O O Si Si Si O O O O Si O O O O O Si O O Si O O O Si Si O O O O O O O O Si O Si O O Si Si Si O Si Si Si Si O O Si O O Si O O O Si O O Si O O O Hf Hf Hf O O Hf Hf O O O O Hf O O O Hf O O Hf O O O Hf O O Hf Hf Hf O Hf O O O O Hf O Hf O O O Hf Hf O O O O Hf O Hf O Hf O O O O Hf O O O O O O O Hf O O O O Hf Hf Y O O O O O O Y O O O O Y Ca Ca Y Ca Ca", "tags": "101111111000101100001001001001001111110001001000101111111000110011000111211211111111222211121212121221211221222221112122212122121222112111211222111111111111111111", "positions_angstrom": [[4.632, 4.689, 12.605], [1.604, 3.578, 8.702], [8.836, 1.697, 9.734], [2.537, 3.176, 11.145], [7.067, 8.003, 12.08], [7.995, 9.65, 9.838], [1.093, 10.046, 12.744], [4.871, 5.442, 11.113], [4.256, 1.466, 10.168], [5.848, 6.997, 9.065], [1.526, 3.075, 7.169], [8.261, 9.441, 5.438], [9.196, 2.404, 11.142], [1.726, 1.472, 7.103], [1.392, 5.442, 10.587], [1.981, 6.933, 10.76], [8.939, 3.014, 6.084], [4.393, 4.19, 7.111], [9.164, 0.213, 7.561], [5.529, 4.785, 6.052], [2.719, 9.875, 10.164], [5.599, 0.946, 6.266], [9.341, 0.075, 5.943], [8.076, 3.304, 11.85], [7.541, 5.536, 7.622], [2.897, 3.779, 6.505], [6.168, 2.17, 15.684], [0.413, 10.182, 5.681], [8.28, 0.438, 8.881], [2.308, 7.418, 12.225], [4.138, 5.215, 8.344], [7.196, 8.347, 6.07], [3.328, 7.105, 9.835], [9.677, 1.172, 12.166], [0.239, 10.39, 10.166], [9.43, 4.022, 15.649], [1.324, 9.387, 9.509], [6.044, 4.995, 13.429], [1.435, 9.415, 7.921], [3.192, 10.084, 6.033], [8.231, 4.339, 5.38], [7.998, 4.344, 14.818], [5.116, 2.912, 7.806], [6.744, 0.899, 8.596], [8.246, 7.037, 9.98], [7.1, 5.345, 6.062], [7.702, 2.66, 7.107], [7.386, 6.855, 8.566], [5.012, 9.619, 11.05], [7.171, 6.848, 5.382], [1.377, 3.873, 10.274], [4.574, 6.142, 9.617], [3.717, 2.141, 11.536], [10.472, 3.346, 10.831], [4.287, 10.355, 9.853], [8.091, 8.482, 10.948], [10.36, 10.205, 11.763], [1.708, 10.411, 6.665], [7.702, 8.119, 7.599], [9.097, 1.572, 5.292], [2.522, 0.687, 16.598], [4.546, 8.614, 14.129], [4.488, 10.1, 8.262], [6.295, 1.896, 7.404], [0.925, 7.902, 9.972], [3.258, 1.147, 12.698], [5.653, 8.899, 6.088], [4.717, 10.113, 6.653], [10.487, 3.394, 6.595], [4.898, 3.098, 12.189], [6.77, 5.502, 14.897], [3.42, 4.816, 13.624], [4.795, 5.937, 23.708], [9.434, 7.806, 18.013], [5.308, 5.913, 18.127], [6.234, 9.44, 22.181], [10.485, 2.324, 18.21], [0.283, 3.828, 14.757], [1.204, 2.313, 19.991], [7.794, 0.697, 19.629], [2.787, 7.706, 19.528], [3.863, 9.488, 19.658], [6.594, 2.387, 20.134], [6.512, 5.922, 20.07], [2.354, 5.939, 23.657], [0.984, 2.439, 22.176], [10.046, 9.439, 23.708], [5.119, 0.69, 21.89], [1.317, 6.011, 19.811], [5.469, 9.311, 18.123], [9.038, 9.389, 19.985], [10.368, 7.689, 21.893], [6.49, 8.744, 14.206], [5.12, 7.688, 21.894], [6.604, 7.57, 18.181], [10.37, 4.19, 21.892], [10.454, 9.425, 18.585], [2.354, 2.44, 23.649], [3.744, 4.421, 17.592], [8.9, 4.188, 23.285], [6.237, 2.439, 22.186], [7.711, 4.19, 19.649], [10.046, 5.939, 23.708], [8.012, 7.534, 19.588], [3.844, 5.917, 19.646], [5.12, 4.188, 21.894], [2.395, 0.687, 21.694], [5.696, 5.649, 16.057], [0.985, 5.94, 22.182], [2.354, 9.443, 23.654], [3.648, 4.187, 23.282], [7.605, 2.442, 23.664], [7.648, 4.185, 21.701], [6.495, 0.713, 18.079], [2.616, 4.221, 19.399], [0.244, 6.167, 17.914], [7.647, 0.694, 21.701], [1.064, 4.043, 17.999], [7.646, 7.689, 21.7], [4.795, 9.438, 23.705], [3.648, 0.687, 23.279], [9.014, 2.587, 19.45], [6.234, 5.938, 22.184], [7.425, 6.91, 14.463], [3.649, 7.687, 23.283], [7.604, 9.442, 23.654], [6.525, 9.474, 19.961], [2.398, 4.191, 21.695], [1.297, 9.558, 20.098], [8.899, 7.688, 23.284], [10.048, 2.438, 23.705], [10.368, 0.688, 21.89], [1.54, 6.206, 16.321], [9.046, 5.74, 19.451], [4.795, 2.436, 23.708], [3.715, 2.442, 19.418], [1.402, 0.688, 17.915], [2.75, 0.708, 19.647], [7.605, 5.94, 23.656], [9.446, 5.182, 16.754], [6.475, 4.207, 18.113], [2.397, 7.689, 21.699], [0.984, 9.439, 22.18], [8.9, 0.688, 23.284], [3.303, 9.337, 12.485], [9.405, 8.891, 11.827], [7.344, 0.045, 14.037], [4.104, 7.714, 17.774], [9.262, 0.476, 17.974], [2.528, 2.172, 15.968], [3.866, 0.388, 17.479], [2.336, 4.409, 15.572], [9.311, 2.558, 16.433], [6.342, 9.325, 16.211], [1.457, 8.063, 18.05], [2.035, 10.13, 15.521], [5.13, 2.542, 17.533], [7.807, 5.683, 12.088], [1.328, 1.44, 13.917], [7.617, 0.708, 16.135], [6.712, 2.286, 13.47], [2.832, 8.008, 15.872]]}, "structure_after_r2SCAN": {"cell_angstrom": [10.5, 10.5, 29.0], "elements": "Si O O O O O O O O O Si O Si O O Si Si Si O O O O Si O O O O O Si O O Si O O O Si Si O O O O O O O O Si O Si O O Si Si Si O Si Si Si Si O O Si O O Si O O O Si O O Si O O O Hf Hf Hf O O Hf Hf O O O O Hf O O O Hf O O Hf O O O Hf O O Hf Hf Hf O Hf O O O O Hf O Hf O O O Hf Hf O O O O Hf O Hf O Hf O O O O Hf O O O O O O O Hf O O O O Hf Hf Y O O O O O O Y O O O O Y Ca Ca Y Ca Ca", "tags": "101111111000101100001001001001001111110001001000101111111000110011000111211211111111222211121212121221211221222221112122212122121222112111211222111111111111111111", "positions_angstrom": [[4.964, 4.602, 12.438], [1.604, 3.578, 8.702], [8.964, 1.679, 9.62], [2.393, 3.128, 11.21], [7.123, 7.77, 11.735], [8.058, 9.638, 9.812], [1.077, 9.996, 12.764], [5.022, 5.329, 10.969], [4.028, 1.51, 10.008], [5.848, 6.997, 9.065], [1.526, 3.075, 7.169], [8.261, 9.441, 5.438], [9.233, 2.344, 11.048], [1.726, 1.472, 7.103], [1.415, 5.453, 10.63], [2.034, 6.931, 10.832], [8.939, 3.014, 6.084], [4.393, 4.19, 7.111], [9.164, 0.213, 7.561], [5.529, 4.785, 6.052], [2.811, 9.728, 10.195], [5.599, 0.946, 6.266], [9.341, 0.075, 5.943], [8.003, 3.094, 11.696], [7.541, 5.536, 7.622], [2.897, 3.779, 6.505], [6.658, 1.77, 15.205], [0.413, 10.182, 5.681], [8.28, 0.438, 8.881], [2.313, 7.434, 12.297], [4.138, 5.215, 8.344], [7.196, 8.347, 6.07], [3.394, 7.068, 9.936], [9.757, 1.138, 12.064], [0.337, 10.354, 10.158], [9.883, 3.601, 15.22], [1.403, 9.331, 9.508], [6.46, 4.771, 13.078], [1.435, 9.415, 7.921], [3.192, 10.084, 6.033], [8.231, 4.339, 5.38], [8.5, 4.137, 14.496], [5.116, 2.912, 7.806], [6.744, 0.899, 8.596], [8.445, 6.979, 9.809], [7.1, 5.345, 6.062], [7.702, 2.66, 7.107], [7.386, 6.855, 8.566], [5.125, 9.923, 11.104], [7.171, 6.848, 5.382], [1.342, 3.904, 10.267], [4.612, 6.112, 9.605], [3.652, 2.139, 11.444], [10.361, 3.491, 10.789], [4.291, 10.403, 9.849], [8.231, 8.376, 10.79], [10.402, 10.122, 11.725], [1.708, 10.411, 6.665], [7.702, 8.119, 7.599], [9.097, 1.572, 5.292], [3.057, 0.223, 16.009], [4.896, 8.168, 13.664], [4.488, 10.1, 8.262], [6.295, 1.896, 7.404], [0.989, 7.854, 9.972], [3.276, 1.152, 12.64], [5.653, 8.899, 6.088], [4.717, 10.113, 6.653], [10.487, 3.394, 6.595], [4.929, 3.007, 11.992], [7.27, 5.244, 14.476], [3.854, 4.879, 13.533], [5.512, 5.489, 23.077], [10.047, 7.326, 17.412], [5.96, 5.501, 17.631], [6.95, 8.992, 21.551], [11.197, 1.853, 17.481], [0.706, 3.698, 14.294], [1.839, 1.787, 19.304], [8.523, 0.272, 18.99], [3.434, 7.295, 18.928], [4.533, 9.082, 19.02], [7.296, 1.98, 19.446], [7.204, 5.486, 19.453], [3.07, 5.491, 23.026], [1.7, 1.991, 21.545], [10.762, 8.991, 23.077], [5.836, 0.242, 21.259], [1.983, 5.549, 19.265], [6.116, 8.849, 17.568], [9.734, 8.974, 19.384], [11.084, 7.241, 21.263], [6.806, 8.361, 13.723], [5.837, 7.24, 21.264], [7.249, 7.15, 17.593], [11.086, 3.742, 21.261], [11.112, 8.949, 17.967], [3.07, 1.991, 23.019], [4.433, 3.906, 17.081], [9.616, 3.739, 22.654], [6.953, 1.991, 21.556], [8.496, 3.793, 18.976], [10.762, 5.49, 23.077], [8.661, 7.151, 19.001], [4.491, 5.483, 19.102], [5.836, 3.74, 21.263], [3.112, 0.238, 21.064], [6.176, 5.447, 15.588], [1.701, 5.492, 21.551], [3.07, 8.994, 23.024], [4.364, 3.738, 22.652], [8.321, 1.993, 23.033], [8.364, 3.736, 21.07], [7.177, 0.227, 17.504], [3.316, 3.766, 18.862], [0.832, 5.671, 17.498], [8.364, 0.246, 21.07], [1.797, 3.59, 17.465], [8.363, 7.24, 21.069], [5.511, 8.99, 23.075], [4.364, 0.239, 22.649], [9.711, 2.138, 18.719], [6.95, 5.489, 21.553], [7.97, 6.608, 13.956], [4.365, 7.239, 22.653], [8.32, 8.994, 23.024], [7.234, 9.008, 19.366], [3.114, 3.742, 21.065], [1.985, 9.075, 19.481], [9.615, 7.24, 22.653], [10.764, 1.989, 23.074], [11.084, 0.24, 21.259], [1.955, 5.702, 15.839], [9.755, 5.396, 19.05], [5.511, 1.988, 23.078], [4.396, 2.01, 18.995], [1.985, 0.064, 17.327], [3.391, 0.277, 19.009], [8.321, 5.492, 23.026], [9.963, 4.316, 16.669], [7.201, 3.858, 17.488], [3.113, 7.24, 21.069], [1.701, 8.991, 21.549], [9.616, 0.24, 22.654], [3.371, 9.351, 12.603], [9.489, 8.774, 11.735], [7.573, -0.319, 13.448], [4.724, 7.269, 17.221], [9.916, 0.011, 17.32], [2.517, 1.677, 15.525], [4.424, 0.219, 16.908], [2.864, 3.946, 15.282], [9.898, 1.972, 15.589], [6.866, 8.928, 15.685], [2.07, 7.551, 17.486], [2.876, 9.567, 14.953], [5.912, 2.099, 17.251], [8.327, 5.411, 11.836], [1.188, 1.571, 13.601], [8.153, 0.311, 15.483], [6.628, 1.683, 12.957], [3.424, 7.304, 15.224]]}, "run_times": ["melt and quench of 2 cells with the learned potential PET-MAD, 64 runs (162 atoms): 2,284 to 5,014 s each on 4 vCPUs (AMD EPYC, Intel Xeon).", "r²SCAN relaxation, 128 runs (162 atoms): 101 to 951 s each on 16 vCPUs (AMD EPYC, Intel Xeon).", "HSE06 single point, 4 runs (162 atoms): 421 to 576 s each on 16 vCPUs (AMD EPYC)."]}